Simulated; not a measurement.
{"formula": "Rb4La3ScSe8", "space_group": "R-3m", "property": "band gap", "method": {"name": "HSE06, without phonons or spin–orbit coupling, but for the values that name the coupling", "program": "dft", "known_error": "In our tests on 150 semiconductors to which it gave 1 to 4 eV, HSE06 missed the measured gap by 0.3 eV on average, and was up to about 1 eV too narrow in ionic ones."}, "notes": ["Whether the gap is direct is left open, since the calculated cell is nearly 4 copies of a smaller one, whose bands it folds together.", "The change that spin–orbit coupling makes to the gap is from HSE06 made self-consistent with it.", "In our tests on 16 gaps under 4 eV, HSE06 with the coupling was 0.2 eV narrower than measured on average, and it can be 1 eV narrower in an ionic crystal."], "structure": {"cell": {"a": 8.667, "c": 23.666}, "sites": [["Rb", "3a", 0, 0, 0], ["Rb", "9e", 0.5, 0, 0], ["La", "9d", 0.5, 0, 0.5], ["Sc", "3b", 0, 0, 0.5], ["Se", "6c", 0, 0, 0.2361], ["Se", "18h", 0.1561, 0.8439, 0.5658]], "relaxed_in": "r²SCAN+rVV10", "starting_structure": "a calculated one from the Alexandria database"}, "values": {"band_gap_eV": 2.68, "gap_type": null, "least_direct_gap_eV": null, "band_gap_with_spin_orbit_eV": 2.53}, "ground_state": {"method": "r²SCAN+rVV10", "program": "dft", "energy_above_hull_meV_per_atom": 26, "band_gap_eV": 2.2, "magnetic_order": "none"}, "run_times": {"this_property": ["HSE06 single point with band energies, 2 runs (16 atoms): 19 s (16 k-points, bands at 2 k-points) and 26 s (25 k-points, bands at 3 k-points) on 16 vCPUs (AMD EPYC).", "r²SCAN+SOC single point with band energies (16 atoms, 16 k-points, with a search for the band edges over many further k-points): 16 s on 16 vCPUs (Intel Xeon).", "HSE06+SOC single point (16 atoms, 16 k-points): 1.9 min on 32 vCPUs (Intel Xeon).", "r²SCAN single point, 2 runs (16 atoms): 16 s (25 k-points) and 32 s (108 k-points) on 4 vCPUs (Intel Xeon).", "r²SCAN single point with band energies (16 atoms, 25 k-points, bands at 28 k-points): 10 s on 16 vCPUs (Intel Xeon).", "r²SCAN single point with band energies (16 atoms, 25 k-points, bands at 3 k-points): 14 s on 4 vCPUs (Intel Xeon).", "Together these used 83 vCPU-minutes."]}}